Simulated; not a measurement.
{"formula": "La5CO4", "space_group": "Immm", "property": "relaxed structure and formation energy", "method": {"name": "r²SCAN", "program": "dft", "known_error": "On oxides and halides in our tests, it missed measured formation enthalpies by 0.07 eV per atom and volumes by 1% on average. Its competing phases and elements may have used any of our builds. Put on one zero, their energies agreed within 0.13 meV per atom in nine of ten, but about one magnetic run in fifty ended in another state."}, "notes": ["A learned potential took the relaxation's first steps, and DFT finished it. No distortion of lower symmetry was looked for, except any that an order of spins or orbitals brings, so the crystal may be unstable against one.", "The hull is built from a list of measured and predicted phases of these elements, in the same method. Most of those were relaxed by a learned potential and then loosely by DFT, which in a few left the potential's cell as it was.", "The states at the Fermi level are averaged over about 0.1 eV.", "A label such as La1 counts that element's sites, in the structure's order.", "The formation energy is relative to double hcp La, graphite and O₂ molecules."], "values": {"formation_energy_eV_per_atom": -2.517, "energy_above_hull_meV_per_atom": 25, "cohesive_energy_eV_per_atom": 6.38, "band_gap_eV": 0.0, "states_at_fermi_level_per_eV_per_atom": 0.34, "unenhanced_sommerfeld_coefficient_mJ_per_K2_per_mol_of_atoms": 0.81, "density_g_per_cm3": 7.16, "volume_Å3_per_atom": 17.86, "magnetic_order": "none", "dimensions_of_bonding": 3, "is_polar": false, "nearest_neighbours_Å": {"La–O": 2.54, "La–C": 2.61}, "neighbours": {"La1": "2 C at 2.61 Å and 4 O at 2.64 Å [LaC₂O₄ octahedron]", "La2": "6 O (2 at 2.54, 2 at 2.58 and 2 at 2.61 Å) [LaO₆ octahedron, angles 87 to 94°]", "La3": "4 O (2 at 2.61 and 2 at 2.70 Å) and 2 C at 2.62 Å [LaO₄C₂ octahedron]", "C": "6 La (2 at 2.61 and 4 at 2.62 Å)", "O1": "6 La (2 at 2.58, 2 at 2.61 and 2 at 2.64 Å)", "O2": "6 La (2 at 2.54, 2 at 2.61 and 2 at 2.70 Å)"}, "shortest_distances_of_other_pairs_Å": {"La–La": 3.67}, "lowest_mixture_of_other_formulas": [{"formula": "La6CO5", "space_group": "C2/m", "share_of_atoms": 0.8, "formation_energy_eV_per_atom": -2.635, "structure_is_by_analogy": true}, {"formula": "La3CO2", "space_group": "Fddd", "share_of_atoms": 0.2, "formation_energy_eV_per_atom": -2.17, "structure_is_by_analogy": true}], "energy_above_that_mixture_meV_per_atom": 25}, "structure": {"cell": {"a": 3.715, "b": 5.223, "c": 18.409}, "sites": [["La", "2a", 0, 0, 0], ["La", "4i", 0, 0, 0.1996], ["La", "4i", 0, 0, 0.3999], ["C", "2d", 0.5, 0, 0.5], ["O", "4j", 0.5, 0, 0.1021], ["O", "4j", 0.5, 0, 0.2933]], "relaxed_in": "r²SCAN", "before_relaxation": {"source": "a calculated one from the Alexandria database", "space_group": "Immm", "cell": {"a": 3.72, "b": 5.214, "c": 18.489}, "sites": [["La", "2a", 0, 0, 0], ["La", "4i", 0, 0, 0.1993], ["La", "4i", 0, 0, 0.4], ["C", "2d", 0.5, 0, 0.5], ["O", "4j", 0.5, 0, 0.1023], ["O", "4j", 0.5, 0, 0.2938]]}}, "notes_on_the_results": {"notes": ["Through their 2 C and 4 O, La1 and La3 each share edges with 12 La, and corners with 6 La (La–C/O–La 176 to 180°). Through its 6 O, La2 shares edges with 12 La, and corners with 6 La (La–O–La 174 to 179°).", "Another structure of this formula, one built by analogy with a form of Ce₅CO₄, in space group I4/m, lies 22 meV per atom below the crystal. That structure has a formation energy of −2.539 eV per atom and 17.9 Å³ per atom, and is listed with 10 atoms in its primitive cell. On its own mesh of k-points, that structure's gap is zero in r²SCAN.", "The relaxed crystal is itself among the listed phases, one from Alexandria.", "No lower state came from starting with parallel or opposed spins."]}, "run_times": {"relaxation_and_ground_state": ["The learned potential PET-MAD, first guess at the structure, which DFT may not use (10 atoms): 13 s on 4 vCPUs (Intel Xeon).", "r²SCAN single point, 10 runs (10 atoms): from 14 s (200 k-points, light settings) to 45 s (240 k-points, spin-polarised, light settings) on 4 vCPUs (AMD EPYC), summing to 4.2 min.", "r²SCAN single point, 4 runs (20 atoms, spin-polarised, light settings): from 19 s to 20 s (both of those: 120 k-points) on 16 vCPUs (AMD EPYC), summing to 79 s.", "r²SCAN relaxation, 2 runs (10 atoms): 8 s (240 k-points, 7 steps) and 14 s (480 k-points, 4 steps) on 16 vCPUs.", "r²SCAN single point with band energies (10 atoms, 288 k-points, bands at 216 k-points): 14 s on 16 vCPUs (AMD EPYC).", "Together these used 48 vCPU-minutes."]}}